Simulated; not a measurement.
{"formula": "NaCu3TiTe4", "space_group": "P-43m", "property": "orbital make-up of the electronic states", "method": {"name": "r²SCAN+rVV10, with Löwdin's projections of the states", "program": "our DFT code", "known_error": "In our tests on 61 crystals, our DFT code and VASP agreed within 0.05 eV on a centre and 1 point on a share nine times in ten, but another choice of orbitals often changes a share by 10 to 60% of itself, and typically moves a centre by 0.1 eV, or by 0.3 for an early metal's d and 0.7 for a metal's p."}, "notes": ["Our DFT code projects the states on free atoms' orbitals, made orthogonal by Löwdin's method, and our own script averages over energy, so counts and shares are approximate.", "A shell's centre is the mean energy of the middle 80% of its filled states, over all its element's atoms, and its marks are the means around their 10% and 90% points. Its count includes its share of the bonds, so a formally empty shell has one too.", "Energies are from the valence-band top, and states are counted down to −12 eV, or −17 for Ti 3d, Te 5s and Te 5p. A shell may have gaps between its marks, so its centre is a mean and needn't be a level. Weight in a distant band can pull a mark far out, and the centre too.", "The shares of the highest filled and the lowest empty state are means over any states that are degenerate with them. Those within 0.3 eV can differ, since a flatter band nearby can outweigh that state.", "The rest of the states lies in shells that aren't named, such as most elements' outer s, or in no orbital, as between the atoms. Most metals' empty p shells aren't projected on, so their neighbours' counts and shares take in part of that weight.", "These states are calculated without spin–orbit coupling, which would split Te 5p.", "The remaining notes are on the crystal's structure and ground state.", "r²SCAN+rVV10 puts Cu's and Ag's filled d levels too high, so such a compound's gap is typically 0.6 to 1.1 eV too narrow, and can close."], "values": {"filled_shells": {"Cu 3d": {"electrons_per_atom": 9.8, "centre_eV": -2.11, "lower_mark_eV": -3.2, "upper_mark_eV": -1.1}, "Ti 3d": {"electrons_per_atom": 2.9, "centre_eV": -2.17, "lower_mark_eV": -5.5, "upper_mark_eV": -0.7}, "Te 5s": {"electrons_per_atom": 1.8, "centre_eV": -11.3, "lower_mark_eV": -11.8, "upper_mark_eV": -9.2}, "Te 5p": {"electrons_per_atom": 4.7, "centre_eV": -2.89, "lower_mark_eV": -4.5, "upper_mark_eV": -0.7}}, "shares_within_0.3_eV_of_the_valence_band_top_percent": {"Te 5p": 62, "Cu 3d": 33, "Ti 3d": 1, "the rest": 4}, "shares_within_0.3_eV_of_the_conduction_band_bottom_percent": {"Ti 3d": 67, "Te 5p": 16, "Cu 3d": 4, "Te 5s": 2, "the rest": 11}, "shares_of_the_highest_filled_state_percent": {"Te 5p": 65, "Cu 3d": 33, "the rest": 3}, "shares_of_the_lowest_empty_state_percent": {"Ti 3d": 68, "Te 5p": 14, "Cu 3d": 5, "Te 5s": 2, "the rest": 11}}, "structure": {"cell": {"a": 6.218}, "sites": [["Na", "1a", 0, 0, 0], ["Cu", "3c", 0, 0.5, 0.5], ["Ti", "1b", 0.5, 0.5, 0.5], ["Te", "4e", 0.2619, 0.2619, 0.2619]], "relaxed_in": "r²SCAN+rVV10", "starting_structure": "a calculated one from the Open Quantum Materials Database"}, "ground_state": {"method": "r²SCAN+rVV10", "program": "our DFT code", "energy_above_hull_meV_per_atom": 62, "magnetic_order": "none"}, "run_times": {"this_property": ["Our DFT code, r²SCAN+rVV10 single point with density of states (9 atoms, 4×4×4 k-mesh, 9×9×9 k-mesh for the density of states): 20 s on 16 vCPUs (Intel Xeon)."]}}